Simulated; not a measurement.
{"step": "Rh(acac)(CO)2* → Rh(acac)(CO)* + CO*", "covered_by": "acac*, 3 in the cell, or 1.7 a nm²", "abbreviations": {"acac": "acetylacetonate, C5H7O2"}, "face": "Rh(211)", "about": "Part of a network of reactions for the thermal atomic layer deposition of Rh on itself. The slab was cut from the crystal at rev-vdW-DF2's lattice (a = 3.811 Å), and is 8.4 Å thick, with its lowest 50% of atoms held. It has (111) terraces three atoms wide, between (100) steps. In rev-vdW-DF2's tests of this slab with Cl, CO and an adatom, a finer k-mesh than the energies' moved an energy of adsorption by up to 0.02 eV (1.3%), a wider cell (where the site was the same) by 0.006 eV (0.4%), and more held layers by 0.03 eV (1.7%), where the percentages are of those energies' mean size. The clean slab has no moment in rev-vdW-DF2, but r²SCAN+rVV10 has a magnetic state that is 2 meV an atom lower, which isn't used.", "method": "Plane-wave PAW DFT in our DFT code. rev-vdW-DF2 made the structures and vibrations, from starts that learned potentials proposed, and r²SCAN+rVV10, optB88-vdW and RPBE are single points on those structures. optB88-vdW is close kin to rev-vdW-DF2, so their agreement shows little. RPBE has no dispersion, so it binds large fragments too weakly, to the slab and to each other. A star marks what is adsorbed. Energies are electronic, with no zero-point energy unless they say so. PET-MAD ran with D3 dispersion. The slab is Rh120, with its lowest 60 atoms held, in a cell of 1.78 nm² by 25 Å, with a dipole correction. Its k-mesh is 2×2 shifted for structures and 2×2 shifted for energies, which are extrapolated from a Gaussian smearing of 0.2 eV. Each energy had a search for lower electronic states. rev-vdW-DF2's also tested for a magnet, and the other methods have spin only where it found one. In a bond or a structure the slab's atoms are marked (s) and the layer's (l), and z is from the slab's highest atom under the layer alone. Atoms count as bonded within 1.22 times the sum of their covalent radii plus 0.1 Å, and hollows of different stacking aren't told apart. Wavenumbers are with the slab held still, so by the reduced mass the stretch of a bond to one of its atoms is too low, by up to about half where that atom is much the lighter. The layer is held still too, so the stretch of a heavy atom's bond to one of its light atoms can be several times too low. The layer's copies are spectators, and whatever the equation names is added to them. Every structure has that same count, which stay whole on the slab but are arranged anew, and its energy is taken against the layer alone, as its own search arranged it, which needn't be the lowest way. What is added can squeeze the spectators into the rest of a small cell, which can cost more than on a wide face at this coverage. Only a metal atom that is added, bare or in a complex, may bond to spectators, and not if one of its ligands is their like. Any other bond to one counts as another species, and so as another step. Whether such a layer would form, or last at a process's temperature, isn't tested here. Each reactant and product is at its lowest found, in a cell of its own with the whole layer. But Rh(acac)(CO)2* was sought by landing the free molecule, so a lower form may lie behind a barrier. A path may pass through such a form, and the values still count from the given one.", "the_layer_alone_in_rev-vdW-DF2": {"copies_by_their_bonds": {"C to 1 Rh (×2); O to 1 Rh (×2)": 2, "C to 1 Rh (×3); O to 1 Rh (×2)": 1}}, "search": "The learned potential PET-MAD began 18 scans and 40 guesses with the bonds half made, tried tops in 64 further arrangements of the spectators, and refined the lowest. DFT tried 3 of its lowest paths, and a lower one may exist. Moves between sites, of the spectators too, are taken to be faster than the step.", "known_errors": ["Against 15 barriers of small molecules on Ru, Rh, Ir and NiAl, derived from measurements (three are those of functionals that match molecular beams, one of them RPBE), the mean absolute error was 0.41 eV (46% of the mean size) in rev-vdW-DF2, 0.50 (55%) in r²SCAN+rVV10, 0.35 (39%) in optB88-vdW and 0.16 (18%) in RPBE. On average rev-vdW-DF2 put the 7 from the gas 0.56 eV (77%) too low, the 5 splittings on the surface 0.29 eV (31%) too low and the 3 recombinations 0.28 eV (22%) too high. In rev-vdW-DF2, 29 differences between them of over 0.2 eV (0.87 on average) were 58% off, and 86% had the right sign. So rev-vdW-DF2 missed our pass mark (0.2 eV and 25%, with differences under 50% off and 85% right in sign). RPBE met it. Trends between faces are barely tested. No measured case had a halogen, a precursor or a large ligand, or was on Mo or a silicide.", "In all 26 whole reactions that were checked against tabulated enthalpies (of metal halides, carbonyls and RuO₄), all four methods put the way from the gaseous precursor to the film too far uphill, by a mean 1.6 to 1.9 eV a molecule (47% to 57% of the mean size). Their spread doesn't show this error, and how it's shared among the steps is unknown.", "That check is of clean faces. Among spectators only two values were checked, water's binding among O on Ru and CO's barrier to burning among O on Rh (with 0.44 of a layer, against the measured 0.5), and the mean absolute error was 0.18 eV (20% of the mean size) in rev-vdW-DF2, 0.33 (37%) in r²SCAN+rVV10, 0.18 (21%) in optB88-vdW and 0.27 (30%) in RPBE. These are too few for a pass.", "A lower arrangement may exist. A fragment that is no step's reactant has seldom had such a start.", "Of 161 random states and tops on covered faces, a search twice as long from another seed found one lower by over 0.1 eV for 29 (18%), by 1.12 eV at most, and only a higher one for 25. It found one for 1 of the 2 that had none.", "In 14 random cases with no spin in the narrower cells, VASP's r²SCAN+rVV10 gave the saddles' heights over their two ends within 0.008 eV of this program's on average (1.0% of their mean size), and 0.04 eV at worst."], "outcome": "The top is a saddle that was converged on DFT's forces, with a negative curvature along its mode. DFT relaxations from its two sides gave the structures before and after it. Those could stop at 0.05 eV/Å, so either may be a shelf and no true minimum.", "top_above_the_reactants_eV": {"covered": {"rev-vdW-DF2": 0.58, "r²SCAN+rVV10": 0.39, "optB88-vdW": 0.6, "RPBE": 1.35, "range": "0.96 eV, 132% of their mean size (0.21 eV without RPBE)"}, "clean": {"rev-vdW-DF2": 0.12, "r²SCAN+rVV10": 0.13, "optB88-vdW": 0.11, "RPBE": 0.07}}, "top_above_the_free_molecule_eV": {"covered": {"rev-vdW-DF2": -2.57, "r²SCAN+rVV10": -3.23, "optB88-vdW": -2.71, "RPBE": 0.36, "range": "3.59 eV, 162% of their mean size (0.66 eV without RPBE)", "signs": "differ, but only by RPBE's"}, "clean": {"rev-vdW-DF2": -4.0, "r²SCAN+rVV10": -4.64, "optB88-vdW": -3.97, "RPBE": -1.61}}, "rise_of_the_top_from_the_clean_face_eV": {"rev-vdW-DF2": 1.43, "r²SCAN+rVV10": 1.41, "optB88-vdW": 1.26, "RPBE": 1.97, "range": "0.71 eV, 47% of their mean size (0.17 eV without RPBE)", "signs": "agree"}, "rates": {"about": "By transition-state theory, at kT/h over the highest in free energy of the top and the two sides, with no tunnelling, diffusion or count of equivalent paths. Where two fragments meet, a constant is per site, and is to be multiplied by both coverages. The adsorbate's atoms vibrate harmonically on a rigid slab, with imaginary modes and those under 50 cm⁻¹ raised to that, which understates the entropy of what is loosely bound. They leave out the layer's own vibrations and the entropy of its arrangements. The products apart have no energy here, so no rise to them is counted.", "°C": [200, 300, 400], "forward": {"rev-vdW-DF2_zero_point_change_to_the_top_eV": -0.11, "rev-vdW-DF2_prefactor_over_the_top_at_300_°C_per_s": "1.2e+12", "log10_rate_constant_per_s": {"rev-vdW-DF2": [7.0, 7.9, 8.6], "r²SCAN+rVV10": [9.0, 9.6, 10.0], "optB88-vdW": [6.8, 7.7, 8.4], "RPBE": [-1.2, 1.1, 2.8], "range": [10.2, 8.5, 7.2], "range_without_RPBE": [2.2, 1.9, 1.6]}}, "from_the_gas": {"about": "Of an ideal gas that is trapped at every collision, and then either leaves or takes this step, on 15 sites a nm². It assumes a free way to where the path begins, which may be a ready hole in the layer, so the real chance may be orders of magnitude lower.", "collisions_per_site_and_s_at_10_Pa": [5000.0, 4600.0, 4200.0], "log10_chance_per_collision_if_the_way_in_is_free": {"rev-vdW-DF2": [0.0, 0.0, 0.0], "r²SCAN+rVV10": [0.0, 0.0, 0.0], "optB88-vdW": [0.0, 0.0, 0.0], "RPBE": [-9.9, -9.3, -8.8], "range": [9.9, 9.3, 8.8], "range_without_RPBE": [0.0, 0.0, 0.0]}}}, "in_rev-vdW-DF2": {"apart": {"Rh(acac)(CO)2*": "Rh to 3 Rh; C to 1 Rh (×2)"}, "along_the_path": {"before": {"eV_against_the_top_on_the_structures_mesh": -0.05, "parting_Rh1–C18_Å": 2.11, "bonded": "Rh to 5 Rh; C to 1 Rh (×3); O to 1 Rh; C to 2 Rh"}, "top": {"eV_against_the_top_on_the_structures_mesh": 0.0, "parting_Rh1–C18_Å": 2.48, "bonded": "Rh to 5 Rh; C to 1 Rh (×3); O to 1 Rh; C to 3 Rh"}, "after": {"eV_against_the_top_on_the_structures_mesh": -0.1, "parting_Rh1–C18_Å": 3.04, "bonded": "Rh to 5 Rh; C to 1 Rh (×3); O to 1 Rh; C to 3 Rh"}}, "at_the_top": {"bonds_to_the_slab_Å": {"Rh1–Rh(s)": [2.6, 2.63, 2.7, 2.77, 2.83], "C8–Rh(s)": [2.16], "C10–Rh(s)": [2.31], "O15–Rh(s)": [2.07], "C16–Rh(s)": [1.96], "C18–Rh(s)": [2.04, 2.05, 2.5]}, "own_bonds_Å": {"C2–C6": 1.51, "Rh1–O7": 2.18, "C6–O7": 1.25, "C6–C8": 1.46, "C8–C10": 1.44, "C10–C11": 1.51, "C10–O15": 1.31, "Rh1–C16": 1.99, "C16–O17": 1.19, "Rh1–C18": 2.48, "C18–O19": 1.2}, "bader_charge_e": -0.95, "bader_charges_e": {"Rh1": 0.35, "C2": -0.01, "C6": 0.87, "O7": -1.11, "C8": -0.13, "C10": 0.65, "C11": 0.01, "O15": -1.04, "C16": 0.78, "O17": -1.1, "C18": 0.67, "O19": -1.1}, "work_function_eV": {"the_layer_alone": 4.52, "with_it": 4.04}, "wavenumbers_cm-1": "125i 54 64 77 87 97 106 125 135 149 159 193 201 213 215 225 236 260 311 335 363 364 379 380 395 443 466 527 575 613 827 876 890 976 978 989 1003 1148 1182 1302 1315 1339 1378 1400 1409 1412 1421 1508 1659 1738 2827 2903 2963 2995 3014 3057 3071", "to_the_nearest_spectators_Å": ["O17–H(l) 2.26", "H13–H(l) 2.29", "O19–H(l) 2.31"], "structure_Å": "Rh1 0.00 0.00 0.80; C2 0.08 3.83 2.60; H3 0.61 4.09 1.66; H4 0.84 3.44 3.30; H5 -0.40 4.74 2.98; C6 -0.91 2.74 2.27; O7 -0.53 1.55 2.23; C8 -2.29 3.17 2.06; H9 -2.52 4.18 2.41; C10 -3.41 2.26 1.99; C11 -4.76 2.70 2.51; H12 -4.89 2.32 3.54; H13 -5.56 2.27 1.88; H14 -4.86 3.80 2.51; O15 -3.26 0.97 1.81; C16 -0.95 -1.50 1.68; O17 -0.89 -1.82 2.83; C18 2.00 1.47 0.86; O19 2.25 1.61 2.03; Rh(s) -0.20 1.06 -1.56; Rh(s) 0.41 -1.58 -1.44; Rh(s) 2.26 0.15 -0.67; Rh(s) -1.80 -2.03 0.00; Rh(s) -2.42 0.61 -0.05; Rh(s) -2.87 3.23 -0.03; Rh(s) 1.70 2.77 -0.69; Rh(s) 4.30 1.87 -0.05; H(l) -0.89 -4.07 2.67; H(l) -7.51 1.96 3.04; H(l) 3.17 -0.22 3.08"}}, "notes": ["Rh(acac)(CO)2* is bound differently on the clean face (Rh to 5 Rh; C to 1 Rh (×4); O to 1 Rh), so the two faces' values are of unlike states."], "doubts": ["The barrier to getting through the layer from the gas has no estimate here, and may be what limits this step.", "Some of these results are doubtful; see the notes after them."], "notes_on_the_results": {"doubts": ["In rev-vdW-DF2 1 of 4 starts of Rh(acac)(CO)2* on the clean face didn't stay as they were. The lowest of those became Rh(CO)2* + acac*, 0.12 eV above the given state, which may be short-lived."]}, "run_times": ["a search for a fragment's layers with the learned potential PET-MAD (260 atoms): 11,988 s on 16 vCPUs (AMD EPYC).", "anneals by molecular dynamics, and relaxations with a learned potential, and not DFT (162 atoms): 139 s on one shared H100.", "relaxations with a learned potential, and not DFT (162 atoms): 3 s on one shared H100.", "rev-vdW-DF2 relaxation of a slab in our DFT code, 4 runs (162 atoms): 449 to 1,946 s each on 16 vCPUs (AMD EPYC).", "rev-vdW-DF2 single point on a slab in our DFT code, with a search for lower electronic states, 4 runs (162 to 181 atoms): 250 to 531 s each on 16 vCPUs (AMD EPYC, Intel Xeon).", "a search for a fragment's poses with the learned potential PET-MAD (139 atoms): 3,002 s on 16 vCPUs (Intel Xeon).", "a search for a step's saddles with the learned potential PET-MAD, 2 runs (139 to 181 atoms): 1,071 to 3,378 s each on 16 vCPUs (AMD EPYC, Intel Xeon).", "a search for a fragment's poses among spectators with the learned potential PET-MAD (181 atoms): 2,639 s on 16 vCPUs (AMD EPYC).", "rev-vdW-DF2 search for a saddle and its ends in our DFT code, with the learned potential PET-MAD choosing the steps (181 atoms): 8,761 s on 16 vCPUs (AMD EPYC).", "r²SCAN+rVV10 single point on a slab in our DFT code, with a search for lower electronic states, 2 runs (162 to 181 atoms): 286 to 626 s each on 16 vCPUs (AMD EPYC, Intel Xeon).", "optB88-vdW single point on a slab in our DFT code, with a search for lower electronic states, 2 runs (162 to 181 atoms): 106 to 193 s each on 16 vCPUs (AMD EPYC).", "RPBE single point on a slab in our DFT code, with a search for lower electronic states, 2 runs (162 to 181 atoms): 128 to 195 s each on 16 vCPUs (Intel Xeon).", "rev-vdW-DF2 force constants of an adsorbate by finite differences in our DFT code, 4 runs (181 atoms): 1,894 to 2,828 s each on 16 vCPUs (AMD EPYC, Intel Xeon)."]}